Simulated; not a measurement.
{"formula": "AgAu2Bi", "space_group": "P4/mmm", "property": "orbital make-up of the electronic states", "method": {"name": "r²SCAN, with Löwdin's projections of the states", "program": "our DFT code", "known_error": "In our tests on 61 crystals, our DFT code and VASP agreed within 0.05 eV on a centre and 1 point on a share nine times in ten, but another choice of orbitals often changes a share by 10 to 60% of itself, and typically moves a centre by 0.1 eV, or by 0.3 for an early metal's d and 0.7 for a metal's p."}, "notes": ["Our DFT code projects the states on free atoms' orbitals, made orthogonal by Löwdin's method, and our own script averages over energy, so counts and shares are approximate.", "A shell's centre is the mean energy of the middle 80% of its filled states, over all its element's atoms, and its marks are the means around their 10% and 90% points. Its count includes its share of the bonds, so a formally empty shell has one too.", "Energies are from the Fermi level, and states are counted down to −12 eV, or −17 for Bi 6s and Bi 6p. A shell may have gaps between its marks, so its centre is a mean and needn't be a level. Weight in a distant band can pull a mark far out, and the centre too.", "Densities of states are of both spins, and are converged to about 5%, except beside narrow peaks and in dips. Those at the Fermi level are averaged over about 0.1 eV, so beside a steep edge they take in its tail.", "The rest of the states lies in shells that aren't named, such as most elements' outer s, or in no orbital, as between the atoms. Most metals' empty p shells aren't projected on, so their neighbours' counts and shares take in part of that weight.", "These states are calculated without spin–orbit coupling, which would split Au 5d and Bi 6p."], "structure": {"cell": {"a": 4.375, "c": 4.269}, "sites": [["Ag", "1a", 0, 0, 0], ["Au", "2e", 0, 0.5, 0.5], ["Bi", "1c", 0.5, 0.5, 0]], "relaxed_in": "r²SCAN", "starting_structure": "a calculated one from the Alexandria database"}, "values": {"filled_shells": {"Ag 4d": {"electrons_per_atom": 9.9, "centre_eV": -4.75, "lower_mark_eV": -5.9, "upper_mark_eV": -3.4}, "Au 5d": {"electrons_per_atom": 9.7, "centre_eV": -4.4, "lower_mark_eV": -5.8, "upper_mark_eV": -3.0}, "Bi 6s": {"electrons_per_atom": 1.9, "centre_eV": -11.07, "lower_mark_eV": -12.4, "upper_mark_eV": -3.3}, "Bi 6p": {"electrons_per_atom": 3.4, "centre_eV": -3.87, "lower_mark_eV": -6.8, "upper_mark_eV": -0.6}}, "states_at_the_fermi_level_per_eV_per_atom": 0.3, "mean_states_per_eV_per_atom_in_ranges_from_the_fermi_level": {"−1.5 to 0 eV": 0.33, "−0.3 to 0 eV": 0.31, "0 to 0.3 eV": 0.3, "0 to 1.5 eV": 0.34}, "shares_at_the_fermi_level_percent": {"Bi 6p": 45, "Au 5d": 12, "Ag 4d": 4, "Bi 6s": 2, "the rest": 37}, "states_at_the_fermi_level_per_eV_per_atom_of_its_element": {"Ag 4d": 0.044, "Au 5d": 0.073, "Bi 6s": 0.027, "Bi 6p": 0.54}}, "ground_state": {"method": "r²SCAN", "program": "our DFT code", "energy_above_hull_meV_per_atom": 131, "magnetic_order": "none"}, "notes_on_the_results": {"notes": ["Within 1.5 eV of the Fermi level the density of states, per eV and atom and averaged over about 0.1 eV, is highest (0.38) at +1.05 eV. Within 1.5 eV of the Fermi level it is lowest (0.30) at +0.05 eV."]}, "run_times": {"this_property": ["Our DFT code, r²SCAN single point with density of states (4 atoms, 8×8×8 k-mesh, 15×15×15 k-mesh for the density of states): 39 s on 4 vCPUs (Intel Xeon)."]}}